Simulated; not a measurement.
{"material": "amorphous SiO₂/largely crystalline HfO₂ with an oxide layer of 50% Nb and 50% Y", "family": "dipole layers between amorphous silica and largely crystalline hafnia", "design": {"dopant": "Nb", "codopant": "Y", "share": 50}, "added_cations_1e14_per_cm2": {"Nb": 3.63, "Y": 3.63}, "method": "Learned potentials made this structure. NEP89 quenched the two films, and PET-MAD relaxed them, and then, with every mass set to 25 u, melted the middle of the stack at 5000 K, held it at 3200 K for 4.5 ps, cooled it to 1400 K in 9 ps and then to 100 K, and relaxed it. r²SCAN at 500 eV (PAW, Γ point, dipole correction) then relaxed it for up to 12 steps, towards 0.12 eV/Å. Atoms tagged 0 stayed where the potentials put them, and those tagged 2 moved as one body. The undoped stacks' and crystalline oxides' values were calculated beforehand in the DFT code, with the same PAW files. A threshold shift is the vacuum step of a blank, which is the same stack with a layer of HfO₂, less this stack's.", "check_against_measurements": "This method missed its check: for six elements, differences between mean shifts were 0.32 V off, where 0.25 was allowed and predicting no change gives 0.44. That supports a large change's direction, and not its size. The other quantities are unchecked. No measured shift was compared for Nb. Measured with Y alone, in other stacks: −0.14 V for 0.1 nm of its oxide, and −0.22 V for 0.7 nm (Zheng et al., IEEE Transactions on Electron Devices, 2022).", "limits": "There is no silicon channel, gate metal or fixed charge, and the layer was put at the interface by hand. The potentials have no explicit long-range electrostatics. PET-MAD's energies favour large dipoles more than r²SCAN's do, so it probably exaggerates differences between layers. The slab's free faces can set its gap. The melt's height is fixed by an assumed volume for each oxide, which the added thickness mostly repeats.", "note": "This is one small glass. Its step scatters from glass to glass by 0.6 to 1.2 V, depending on the layer, so only the mean of many is a prediction. A state's shares are as the DFT code divides it among the atoms, and another division would give other shares.", "zero_of_the_shifts": "The blank only adds HfO₂ to HfO₂, which should shift nothing, yet its vacuum step lies 0.26 ± 0.05 V from that of the stack with no layer, for an unknown cause. So the zero of these shifts is unsure by about that much, and those from the blank were mostly more negative than the measured ones. This layer's mean shift is negative from the blank and positive from the stack with no layer, so the calculation doesn't show which way it moves a threshold.", "threshold_shift_of_all_cells_V": {"mean": -0.158, "standard_error": 0.061, "cells": 126, "mean_from_the_stack_with_no_layer": 0.104}, "r2SCAN": {"vacuum_step_hafnia_less_silica_eV": -0.801, "slab_gap_eV": 3.114, "highest_filled_state_shares": {"Si": 0.01, "O": 0.94, "Hf": 0.03, "Nb": 0.0, "Y": 0.01}, "lowest_empty_state_shares": {"Si": 0.03, "O": 0.33, "Hf": 0.0, "Nb": 0.63, "Y": 0.0}, "threshold_shift_V": 0.18, "largest_force_left_eV_per_angstrom": 0.111, "dopants": {"Nb": {"effective_coordination_number": 4.98, "oxygen_bond_angstrom": 1.941, "share_of_its_oxygens_on_Si": 0.38, "share_of_its_oxygens_on_Hf": 0.57}, "Y": {"effective_coordination_number": 5.27, "oxygen_bond_angstrom": 2.256, "share_of_its_oxygens_on_Si": 0.69, "share_of_its_oxygens_on_Hf": 0.44}}, "Si_O_Si_bridges": 37, "oxygens_on_one_Si": 23, "O_O_bonds": 0}, "structure_from_the_learned_potentials": {"cell_angstrom": [10.5, 10.5, 30.0], "elements": "Si O O Si Si O O O O Si O O O Si O Si O Si O O O O Si O Si Si Si Si O O Si O O O Si Si Si Si O O O O Si O O O Si O O O O O O O O Si O O O O O O O O O Si O Si O Si O Si O O O Hf O O Hf O Hf Hf Hf O O Hf Hf O Hf O O O Hf O Hf O O O O O Hf Hf O O Hf O Hf O O O O O O Hf Hf O O Hf O O O O O Hf O Hf O O O Hf O Hf O O O Hf Hf O O Hf O O O O O O Nb O O Y Y O O O Nb O Y O O O O Y O O Nb O O Nb", "tags": "011110101110101011011100011100110011010010000101001111111101111000100001212211212121211222211211112122212211112111122122121122222212211212112121111111111111111111111111", "positions_angstrom": [[6.169, 8.598, 8.692], [1.636, 7.191, 11.587], [9.958, 3.308, 9.573], [9.684, 1.77, 11.976], [6.612, 4.438, 11.747], [3.147, 6.063, 6.933], [2.161, 4.662, 11.224], [7.966, 6.501, 6.19], [2.128, 9.41, 14.172], [7.486, 0.756, 13.944], [1.68, 10.493, 17.286], [3.481, 0.656, 8.353], [1.306, 4.981, 18.447], [1.668, 5.991, 7.623], [3.812, 1.609, 12.333], [1.436, 3.488, 6.324], [5.507, 8.162, 12.412], [0.729, 8.574, 11.533], [7.749, 8.847, 8.883], [0.838, 1.687, 11.888], [5.226, 0.803, 10.393], [0.01, 9.168, 15.641], [9.06, 3.06, 6.67], [9.16, 4.525, 7.314], [2.323, 1.757, 8.54], [9.389, 4.271, 10.723], [5.713, 10.398, 19.807], [1.418, 5.969, 10.58], [2.502, 4.258, 5.311], [5.231, 5.897, 5.533], [8.749, 7.82, 9.685], [7.817, 4.578, 10.639], [0.892, 1.212, 9.062], [1.892, 6.64, 9.103], [6.112, 7.293, 11.189], [1.959, 2.923, 15.316], [6.396, 6.218, 6.677], [9.915, 2.425, 17.15], [6.425, 4.864, 7.614], [9.197, 1.808, 7.703], [10.064, 8.485, 10.372], [5.918, 7.503, 7.532], [6.14, 3.351, 7.037], [2.119, 2.193, 6.988], [5.834, 2.175, 8.107], [2.779, 2.577, 9.894], [3.899, 4.96, 5.96], [10.478, 8.565, 13.0], [10.445, 3.09, 5.729], [4.702, 3.563, 6.288], [7.02, 4.178, 13.244], [9.531, 3.386, 12.089], [10.322, 5.591, 10.667], [0.529, 2.453, 15.926], [5.354, 8.009, 9.95], [5.353, 1.716, 11.723], [2.001, 3.251, 13.687], [9.162, 1.106, 10.54], [7.493, 2.953, 6.155], [4.178, 5.744, 19.138], [5.704, 5.768, 11.481], [1.863, 9.682, 11.383], [1.229, 7.026, 14.963], [9.209, 6.753, 8.521], [0.376, 6.528, 6.702], [5.028, 0.92, 8.771], [7.736, 7.346, 10.919], [9.854, 1.72, 9.185], [5.696, 10.062, 8.271], [9.309, 6.097, 7.072], [1.32, 4.409, 7.684], [0.791, 8.459, 14.407], [7.358, 10.25, 22.872], [5.596, 1.205, 20.956], [2.104, 2.515, 24.637], [5.608, 3.886, 23.162], [6.25, 9.009, 18.894], [7.44, 6.246, 15.237], [3.86, 6.47, 24.265], [4.066, 3.231, 18.636], [2.108, 3.885, 23.164], [4.789, 7.58, 17.77], [9.107, 9.136, 23.164], [5.722, 9.276, 21.103], [5.61, 5.324, 24.688], [7.383, 2.162, 20.526], [0.327, 7.997, 20.458], [7.356, 7.724, 22.68], [0.36, 6.471, 24.265], [0.355, 7.723, 22.68], [9.107, 7.766, 24.638], [1.78, 6.266, 20.838], [1.196, 6.323, 16.871], [5.609, 0.074, 24.687], [3.864, 2.277, 20.446], [6.901, 0.802, 18.989], [9.897, 6.255, 20.119], [5.007, 3.785, 15.981], [2.105, 7.764, 24.64], [4.256, 0.424, 19.206], [2.107, 9.135, 23.166], [7.359, 6.471, 24.264], [3.852, 7.723, 22.681], [8.985, 1.049, 20.843], [0.358, 1.222, 24.262], [0.358, 10.249, 22.874], [0.232, 1.789, 20.553], [5.735, 6.528, 20.987], [2.108, 8.852, 21.027], [9.67, 3.663, 20.914], [0.354, 2.473, 22.678], [5.942, 5.611, 17.485], [7.428, 3.617, 19.26], [7.936, 6.792, 17.1], [6.137, 5.055, 19.556], [9.108, 0.074, 24.688], [3.851, 2.473, 22.678], [3.174, 10.295, 15.67], [0.359, 5.0, 22.875], [2.108, 0.073, 24.688], [2.179, 1.052, 20.353], [5.605, 2.516, 24.633], [7.529, 6.554, 19.139], [3.663, 6.899, 20.787], [2.11, 5.323, 24.689], [3.858, 1.222, 24.263], [9.105, 2.516, 24.634], [3.858, 4.999, 22.874], [5.605, 7.766, 24.636], [9.108, 3.887, 23.162], [8.728, 8.708, 17.595], [7.358, 1.222, 24.261], [3.857, 10.249, 22.874], [2.013, 3.586, 20.97], [3.776, 8.245, 19.398], [5.607, 9.137, 23.163], [2.525, 9.864, 19.11], [7.353, 2.475, 22.677], [5.449, 3.732, 21.033], [7.196, 7.936, 20.539], [9.109, 5.324, 24.688], [9.015, 8.71, 21.026], [7.359, 5.002, 22.872], [3.412, 6.467, 16.8], [4.664, 9.695, 14.497], [6.332, 8.214, 16.557], [10.41, 9.674, 17.49], [9.759, 6.167, 16.892], [5.651, 3.206, 11.263], [3.709, 9.62, 12.472], [7.14, 3.942, 15.383], [9.361, 0.8, 17.178], [3.046, 1.745, 15.51], [6.351, 0.959, 12.738], [2.297, 2.836, 11.815], [7.612, 9.757, 14.54], [7.249, 10.328, 16.991], [1.048, 7.941, 18.228], [8.925, 1.095, 13.203], [2.328, 4.285, 16.159], [0.317, 9.966, 19.422], [6.398, 8.037, 14.412], [7.126, 1.616, 15.25], [3.847, 9.258, 17.19], [4.004, 4.544, 17.244], [0.072, 2.517, 18.661], [8.734, 3.393, 16.743], [0.605, 4.836, 20.132]]}, "structure_after_r2SCAN": {"cell_angstrom": [10.5, 10.5, 30.0], "elements": "Si O O Si Si O O O O Si O O O Si O Si O Si O O O O Si O Si Si Si Si O O Si O O O Si Si Si Si O O O O Si O O O Si O O O O O O O O Si O O O O O O O O O Si O Si O Si O Si O O O Hf O O Hf O Hf Hf Hf O O Hf Hf O Hf O O O Hf O Hf O O O O O Hf Hf O O Hf O Hf O O O O O O Hf Hf O O Hf O O O O O Hf O Hf O O O Hf O Hf O O O Hf Hf O O Hf O O O O O O Nb O O Y Y O O O Nb O Y O O O O Y O O Nb O O Nb", "tags": "011110101110101011011100011100110011010010000101001111111101111000100001212211212121211222211211112122212211112111122122121122222212211212112121111111111111111111111111", "positions_angstrom": [[6.169, 8.598, 8.692], [1.579, 7.287, 11.588], [9.996, 3.323, 9.511], [9.828, 1.924, 11.965], [6.67, 4.551, 11.566], [3.147, 6.063, 6.933], [2.271, 4.793, 11.134], [7.966, 6.501, 6.19], [2.235, 10.068, 13.967], [7.627, 1.141, 13.902], [1.941, 11.054, 17.027], [3.481, 0.656, 8.353], [1.602, 5.682, 18.301], [1.668, 5.991, 7.623], [3.937, 1.811, 12.308], [1.436, 3.488, 6.324], [5.564, 8.235, 12.403], [0.804, 8.728, 11.398], [7.749, 8.847, 8.883], [0.972, 1.828, 11.902], [5.242, 0.834, 10.409], [0.136, 9.735, 15.456], [9.06, 3.06, 6.67], [9.16, 4.525, 7.314], [2.323, 1.757, 8.54], [9.437, 4.34, 10.616], [5.963, 11.198, 19.664], [1.432, 6.06, 10.58], [2.502, 4.258, 5.311], [5.231, 5.897, 5.533], [8.777, 7.847, 9.671], [7.872, 4.652, 10.46], [0.892, 1.212, 9.062], [1.892, 6.64, 9.103], [6.15, 7.365, 11.188], [2.248, 3.488, 15.218], [6.396, 6.218, 6.677], [10.164, 2.998, 16.98], [6.425, 4.864, 7.614], [9.197, 1.808, 7.703], [10.097, 8.565, 10.283], [5.918, 7.503, 7.532], [6.14, 3.351, 7.037], [2.119, 2.193, 6.988], [5.834, 2.175, 8.107], [2.809, 2.641, 9.831], [3.899, 4.96, 5.96], [10.61, 8.996, 12.858], [10.445, 3.09, 5.729], [4.702, 3.563, 6.288], [7.132, 4.35, 13.053], [9.62, 3.532, 12.009], [10.355, 5.656, 10.6], [0.818, 3.013, 15.803], [5.359, 8.075, 9.965], [5.457, 1.873, 11.653], [2.204, 3.618, 13.564], [9.23, 1.175, 10.596], [7.493, 2.953, 6.155], [4.374, 6.607, 19.02], [5.711, 5.838, 11.346], [2.013, 9.726, 11.122], [1.531, 7.666, 14.799], [9.209, 6.753, 8.521], [0.376, 6.528, 6.702], [5.028, 0.92, 8.771], [7.779, 7.398, 10.926], [9.854, 1.72, 9.185], [5.696, 10.062, 8.271], [9.309, 6.097, 7.072], [1.32, 4.409, 7.684], [0.962, 9.056, 14.246], [7.618, 11.12, 22.719], [5.843, 2.011, 20.819], [2.365, 3.385, 24.485], [5.869, 4.756, 23.009], [6.463, 9.774, 18.741], [7.614, 6.7, 15.134], [4.12, 7.34, 24.112], [4.444, 4.067, 18.539], [2.368, 4.755, 23.012], [5.002, 8.302, 17.641], [9.368, 10.007, 23.012], [5.991, 10.084, 20.947], [5.871, 6.195, 24.536], [7.638, 2.944, 20.38], [0.578, 8.824, 20.326], [7.617, 8.595, 22.528], [0.62, 7.342, 24.112], [0.616, 8.594, 22.528], [9.368, 8.636, 24.485], [2.038, 7.126, 20.713], [1.436, 6.981, 16.704], [5.87, 0.945, 24.535], [4.124, 3.097, 20.324], [7.2, 1.537, 18.884], [10.163, 7.094, 19.928], [5.265, 4.446, 15.8], [2.366, 8.635, 24.487], [4.523, 1.244, 19.037], [2.368, 10.006, 23.013], [7.62, 7.341, 24.111], [4.113, 8.594, 22.529], [9.275, 1.892, 20.738], [0.619, 2.092, 24.11], [0.618, 11.119, 22.722], [0.498, 2.646, 20.397], [5.967, 7.352, 20.845], [2.38, 9.701, 20.87], [9.984, 4.52, 20.714], [0.615, 3.343, 22.526], [6.126, 6.273, 17.375], [7.655, 4.417, 19.141], [8.167, 7.344, 16.977], [6.301, 5.816, 19.441], [9.368, 0.945, 24.535], [4.112, 3.343, 22.526], [3.418, 10.901, 15.432], [0.62, 5.871, 22.722], [2.369, 0.944, 24.536], [2.43, 1.884, 20.17], [5.866, 3.386, 24.481], [7.73, 7.281, 19.003], [3.907, 7.794, 20.642], [2.371, 6.193, 24.537], [4.119, 2.092, 24.11], [9.366, 3.386, 24.481], [4.119, 5.87, 22.722], [5.866, 8.636, 24.483], [9.369, 4.757, 23.01], [8.983, 9.294, 17.5], [7.619, 2.093, 24.108], [4.118, 11.119, 22.722], [2.297, 4.424, 20.823], [3.99, 9.096, 19.205], [5.868, 10.007, 23.011], [2.778, 10.712, 18.941], [7.614, 3.346, 22.525], [5.68, 4.541, 20.92], [7.453, 8.716, 20.373], [9.37, 6.195, 24.535], [9.26, 9.528, 20.866], [7.62, 5.872, 22.72], [3.687, 7.159, 16.596], [4.798, 10.067, 14.232], [6.629, 8.752, 16.486], [10.649, 10.249, 17.308], [10.015, 6.794, 16.701], [5.713, 3.323, 11.068], [3.817, 9.795, 12.279], [7.387, 4.408, 15.178], [9.608, 1.392, 17.006], [3.387, 2.361, 15.449], [6.564, 1.262, 12.632], [2.416, 3.003, 11.764], [7.726, 10.171, 14.54], [7.456, 10.899, 16.904], [1.274, 8.594, 18.009], [9.117, 1.361, 13.262], [2.597, 4.907, 15.972], [0.595, 10.675, 19.214], [6.519, 8.465, 14.348], [7.241, 2.066, 15.156], [4.273, 10.038, 16.951], [4.299, 5.262, 17.05], [0.31, 3.161, 18.473], [8.987, 3.962, 16.54], [0.897, 5.692, 19.991]]}, "run_times": ["melt and quench of 2 cells with the learned potential PET-MAD, 64 runs (168 atoms): 2,430 to 6,181 s each on 4 vCPUs (AMD EPYC, Intel Xeon).", "r²SCAN relaxation, 128 runs (168 atoms): 105 to 1,023 s each on 16 vCPUs (AMD EPYC, Intel Xeon).", "HSE06 single point, 4 runs (168 atoms): 433 to 1,474 s each on 16 vCPUs (AMD EPYC, Intel Xeon)."]}